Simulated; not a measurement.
{"formula": "C19H13BrO3S", "space_group": "P-1", "property": "point defect", "of": {"defect": "O vacancy", "site": ["O", "2i", 0.228, 0.602, 0.3802]}, "method": {"name": "r²SCAN+rVV10 supercell at one k-point, searched from several starting structures in PBEsol, corrected for its size, and set against HSE06's band edges", "program": "VASP 6.6.1, with our DFT code for the band edges and the permittivity, and pydefect 0.10.1 for the correction", "known_error": "Seven anion vacancies' levels were 0.6 eV from measured ones on average; formation energies were 0.5 eV off for Schottky and Frenkel pairs, nearly all in halides, and a like calculation of neutral oxygen vacancies was 0.8 eV off."}, "notes": ["Charges from +2 to −2 were calculated, in a supercell of 148 atoms whose images lie 11.6 Å apart. There, at one mean-value k-point, away from Γ, VASP relaxed nine defect structures with PBEsol, and then, with r²SCAN+rVV10, the best at each charge that the defect held. A relaxation stops, often at its first step in the second functional, once it is predicted to gain under 4 meV more in the first or 8 meV in the second, and that gain is counted. One that runs out of steps may have up to 50 meV left. The size correction (after Kumagai and Oba) uses a static permittivity of 2.8 to 3.9 by axis. Of three sites it is on the one that is lowest at a charge of 0, by 0.10 and 1.99 eV in PBEsol. Its other charges were started only there, and on another site its levels may differ.", "The remaining notes are on the crystal's structure and ground state.", "In a crystal of molecules, the gap in r²SCAN+rVV10 was typically 35 to 45% narrower than by G₀W₀ in our tests."], "caution": "Some of these results are doubtful; see the notes after them.", "structure": {"cell": {"a": 6.767, "b": 10.85, "c": 11.089, "alpha": 109.08, "beta": 103.18, "gamma": 91.89}, "sites": [["C", "2i", 0.0184, 0.2287, 0.4026], ["C", "2i", 0.1022, 0.1244, 0.4335], ["C", "2i", 0.1275, 0.3526, 0.4481], ["C", "2i", 0.1948, 0.1844, 0.9051], ["C", "2i", 0.1905, 0.3677, 0.8227], ["C", "2i", 0.2157, 0.1342, 0.0056], ["C", "2i", 0.2141, 0.321, 0.9301], ["C", "2i", 0.2123, 0.4989, 0.8425], ["C", "2i", 0.2583, 0.221, 0.1365], ["C", "2i", 0.2572, 0.4096, 0.064], ["C", "2i", 0.2566, 0.5835, 0.973], ["C", "2i", 0.2795, 0.355, 0.1649], ["C", "2i", 0.2762, 0.5469, 0.0838], ["C", "2i", 0.3023, 0.1442, 0.5092], ["C", "2i", 0.3134, 0.6715, 0.1922], ["C", "2i", 0.3176, 0.7694, 0.1388], ["C", "2i", 0.3264, 0.3724, 0.5253], ["C", "2i", 0.3493, 0.9142, 0.1909], ["C", "2i", 0.4138, 0.2677, 0.554], ["H", "2i", 0.0165, 0.0281, 0.398], ["H", "2i", 0.062, 0.4322, 0.4211], ["H", "2i", 0.1632, 0.119, 0.8033], ["H", "2i", 0.1528, 0.2964, 0.7235], ["H", "2i", 0.1988, 0.0288, 0.9835], ["H", "2i", 0.1953, 0.5376, 0.7628], ["H", "2i", 0.2023, 0.9538, 0.1872], ["H", "2i", 0.2741, 0.1829, 0.2169], ["H", "2i", 0.3099, 0.4197, 0.2661], ["H", "2i", 0.37, 0.0618, 0.5292], ["H", "2i", 0.4128, 0.4686, 0.5603], ["H", "2i", 0.4265, 0.9481, 0.1293], ["H", "2i", 0.4397, 0.9528, 0.2924], ["O", "2i", 0.228, 0.602, 0.3802], ["O", "2i", 0.2526, 0.8382, 0.402], ["O", "2i", 0.2828, 0.7166, 0.0065], ["S", "2i", 0.3256, 0.7112, 0.3598], ["Br", "2i", 0.2482, 0.7976, 0.7089]], "relaxed_in": "r²SCAN+rVV10", "starting_structure": "a measured one from the Crystallography Open Database"}, "values": {"host_band_gap_eV": 3.52, "stable_charges": [0], "transition_levels": [], "formation_energy_with_fermi_level_at_valence_band_top_eV": {"0": -0.2}, "formation_energy_with_fermi_level_in_mid_gap_eV": -0.2, "growth_for_these_energies": {"chemical_potentials_from_elements_at_0_K_eV": {"O": -2.59}, "in_equilibrium_with": ["the phases into which the crystal would decompose, in its place", "elemental C", "solid CH₄ from the Materials Project", "solid (H₃O)Br·2H₂O from the Materials Project", "solid (H₃O)Br·3H₂O from the Materials Project"]}}, "ground_state": {"method": "r²SCAN+rVV10", "program": "our DFT code", "energy_above_hull_meV_per_atom": 237, "magnetic_order": "none"}, "notes_on_the_results": {"notes": ["Its formation energy is below zero at every Fermi level, so either the crystal takes up this defect in bulk, or a competing phase that would limit it isn't listed.", "Aligned by the mean electrostatic potential, HSE06's valence-band top lies 0.29 eV below r²SCAN+rVV10's, and its conduction-band bottom 0.35 eV above r²SCAN+rVV10's, whose gap is 2.88 eV with the supercell's settings. Unless it is said below, a deep level stays put while those edges move, so its depth changes by that edge's shift.", "The defect is neutral at every Fermi level, with no level in the gap.", "At a charge of 0, its nearest S (at first 1.44 Å away) moves about 0.1 Å inwards.", "By these energies the crystal can't form from Br₂, H₂ and O₂ at 1000 K and 1 bar (−1.08 eV for Br, −0.71 eV for H and −1.10 eV for O), so, of the growths that its competing phases allow, the one that needs the least of those gases is taken, whether or not it is the best. These energies put the crystal 237 meV per atom above its competing phases of other formulas, so it is taken as level with them, which narrows the chemical potentials' range or fixes them.", "No growth is in equilibrium with so unstable a crystal. Its own atoms' chemical potentials are on average 0.24 eV higher than those that are used, and one element's may be many times that, which would shift the formation energies, but not the levels.", "HSE06 often makes so wide a gap too narrow, by a few tenths of an eV or, in the widest, by over 2 eV, so levels may lie further from one edge or both than is given, and one just inside the true gap may be missed. The edges' error also passes into the formation energies of charged states, and of those with a shallow or localised carrier."]}, "run_times": {"this_property": ["Our DFT code, r²SCAN single point, 2 runs (74 atoms): 19 s (16 k-points) and 40 s (60 k-points) on 16 vCPUs (Intel Xeon).", "Our DFT code, r²SCAN single point with band energies, 3 runs (74 atoms): from 35 s (16 k-points, bands at 15 k-points) to 62 s (16 k-points, bands at 77 k-points) on 16 vCPUs (Intel Xeon), summing to 2.3 min.", "Our DFT code, HSE06 single point with band energies (74 atoms, 12 k-points, bands at 1 k-point): 4.8 min on 32 vCPUs (Intel Xeon).", "Our DFT code, r²SCAN DFPT Γ-point phonons, permittivity and Born charges with their ground state (74 atoms, 36 k-points, further k-points of its own for the field's response): 12 min on 16 vCPUs (Intel Xeon).", "pydefect, finite-size charge corrections, 6 runs: 2 to 3 s each on 4 vCPUs, summing to 17 s.", "Its runs, timed or not, include those on the perfect crystal, and any on an element, but not those behind its hull of competing phases."]}}